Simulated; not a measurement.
{"formula": "CuSb(PO4)2", "space_group": "P2_1/m", "property": "Bader charges", "method": {"name": "r²SCAN, with Bader's analysis of the density", "program": "our DFT code", "known_error": "In our tests on over 100 crystals, our DFT code's and VASP's mean charges of an element differed by 0.01 e in the median, and by about 0.3 e at most, in perchlorates, where our DFT code's match a calculation with all the electrons."}, "notes": ["Sites are numbered by element in the order of the structure's list, and are given only where an element's atoms differ by 0.05 e or more.", "A Bader charge is not an oxidation state: in a salt it's usually smaller, and in an alloy it also counts how the atoms share the space.", "Our own script averages the atoms' charges, and gives any maximum of the density on a bond between two like atoms of a non-metal or metalloid to those atoms.", "The values leave out spin–orbit coupling.", "The remaining notes are on the crystal's structure and ground state.", "r²SCAN binds monovalent Cu in oxides too weakly against divalent Cu and the metal, by about 0.1 eV for each Cu atom in our test against measurement. So it makes Cu₂O unstable against CuO and Cu, though the real one is stable.", "r²SCAN can choose the wrong magnetic order, or give one to a crystal that really has none."], "caution": "The crystal's structure or ground state is in some doubt; see the notes after the results.", "values": {"mean_charges_e": {"Cu": 1.31, "Sb": 2.56, "P": 3.86, "O": -1.45}, "charges_of_unlike_sites_e": {"O1": -1.47, "O2": -1.48, "O3": -1.44, "O4": -1.47, "O5": -1.43, "O6": -1.44}, "mean_basin_volumes_Å3": {"Cu": 10.5, "Sb": 12.8, "P": 2.9, "O": 14.8}}, "structure": {"cell": {"a": 4.844, "b": 6.211, "c": 9.862, "beta": 95.55}, "sites": [["Cu", "2e", 0.1328, 0.25, 0.2084], ["Sb", "2e", 0.4215, 0.25, 0.7051], ["P", "2e", 0.645, 0.25, 0.4067], ["P", "2e", 0.898, 0.25, 0.9026], ["O", "2e", 0.2037, 0.25, 0.8751], ["O", "2e", 0.3304, 0.25, 0.3822], ["O", "2e", 0.7238, 0.25, 0.562], ["O", "2e", 0.8744, 0.25, 0.0534], ["O", "4f", 0.2244, 0.5538, 0.661], ["O", "4f", 0.2698, 0.5601, 0.1729]], "relaxed_in": "r²SCAN", "starting_structure": "a calculated one from the Alexandria database"}, "ground_state": {"method": "r²SCAN", "program": "our DFT code", "energy_above_hull_meV_per_atom": 105, "magnetic_order": "antiferromagnetic"}, "notes_on_the_results": {"notes": ["The remaining notes are on the crystal's structure and ground state.", "In its magnetic order, a distortion strains the crystal by up to 0.2% and shifts atoms by up to 0.04 Å, which is averaged out in the structure that is given.", "The ground state's band edges weren't searched for again with spin–orbit coupling, so its gap with that may be too wide.", "Without a U, the gap in r²SCAN of a compound with moments on an open d shell can be several times too narrow."]}, "run_times": {"this_property": ["Our DFT code, r²SCAN single point with Bader charges (48 atoms, 176 k-points, spin-polarised): 5.6 min on 16 vCPUs (AMD EPYC)."]}}